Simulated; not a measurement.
{"formula": "W2Ni5Ir2", "space_group": "P-1", "property": "electric field gradients and quadrupole couplings", "method": {"name": "r²SCAN", "program": "our DFT code", "known_error": "These runs use's own PAW data, which differ from the ground state's."}, "notes": ["The gradients are for atoms at rest. Vzz is the tensor's principal value of largest size. A coupling is the size of eQVzz/h, for the isotope's tabulated quadrupole moment Q (Stone, IAEA, INDC(NDS)-0833, 2021). A site's number counts its element's sites in the structure's order.", "Spin–orbit coupling is left out, which can move the gradients at and beside W and Ir. In our tests it moved some heavy elements' by next to nothing, and Bi's in Bi₂Se₃ by over half.", "We haven't compared a gradient at W with measurement, so the known error doesn't cover it."], "caution": "Some of these results are doubtful; see the notes after them.", "structure": {"cell": {"a": 4.477, "b": 4.542, "c": 5.839, "alpha": 83.27, "beta": 75.05, "gamma": 80.38}, "sites": [["W", "2i", 0.4366, 0.8812, 0.2381], ["Ni", "1a", 0, 0, 0], ["Ni", "2i", 0.1025, 0.227, 0.56], ["Ni", "2i", 0.2206, 0.4359, 0.1087], ["Ir", "2i", 0.3276, 0.6769, 0.6771]], "relaxed_in": "r²SCAN", "starting_structure": "a calculated one from the Alexandria database"}, "values": {"sites": {"W": {"Vzz_1e21_V_per_m2": -8.7, "asymmetry": 0.84}, "Ni1": {"Vzz_1e21_V_per_m2": -3.63, "asymmetry": 0.39, "isotope": "61Ni", "quadrupole_coupling_size_MHz": 14.2, "highest_NQR_line_MHz": 7.3}, "Ni2": {"Vzz_1e21_V_per_m2": -2.22, "asymmetry": 0.72, "isotope": "61Ni", "quadrupole_coupling_size_MHz": 8.71, "highest_NQR_line_MHz": 4.71}, "Ni3": {"Vzz_1e21_V_per_m2": -1.83, "asymmetry": 0.94, "isotope": "61Ni", "quadrupole_coupling_size_MHz": 7.17, "highest_NQR_line_MHz": 4.08}, "Ir": {"Vzz_1e21_V_per_m2": -6.75, "asymmetry": 0.66, "Vzz_axis": "at 47° to its shortest bond (to Ni)", "isotope": "191Ir", "quadrupole_coupling_size_MHz": 133, "highest_NQR_line_MHz": 71.3}}}, "ground_state": {"method": "r²SCAN", "program": "our DFT code", "energy_above_hull_meV_per_atom": 116, "magnetic_order": "none"}, "notes_on_the_results": {"notes": ["By Löwdin's projections in our DFT code, Ir's d orbitals hold 7.95 electrons, and dxy + dx²−y² − (dxz + dyz)/2 − dz² is 0.00, with z along the axis of Vzz. These counts move charge from anions to cations, so they compare only between sites with like neighbours, and to about 0.03 electron. A positive imbalance makes Vzz more positive, but uneven p orbitals, which aren't counted, often outweigh it.", "The gradient at Ir is less sure than the known error says.", "The gradient at Ni1, Ni2 and Ni3 is less sure than the known error says. In our repeats of gradients over 0.3 × 10²¹ V/m² that passed our other checks, our DFT code's and VASP's sizes differed by over a quarter at 17 of 48 sites of Ni, against 4% of the sites of most other elements.", "At W, Ni1, Ni2 and Ni3, a coarser mesh of k-points may change the gradient by up to a quarter, or by 0.04 × 10²¹ V/m² where it is small.", "Where the asymmetry is near 1, Vzz's sign and axis say little."]}, "run_times": {"this_property": ["Our DFT code, r²SCAN single point with electric field gradients (9 atoms, 3,564 k-points): 2.6 min on 16 vCPUs (Intel Xeon).", "Our DFT code, r²SCAN single point with electric field gradients on a coarser k-mesh as a check (9 atoms, 1,680 k-points): 1.7 min on 16 vCPUs (Intel Xeon).", "Our DFT code, r²SCAN single point (9 atoms, 847 k-points): 44 s on 16 vCPUs (AMD EPYC).", "Together these used 81 vCPU-minutes."]}}